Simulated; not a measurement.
{"formula": "Sr2BiIrO6", "space_group": "P2_1/c", "property": "relaxed structure and formation energy", "method": {"name": "r²SCAN", "program": "The DFT code, and the DFT code for spin–orbit coupling, in r²SCAN's locally collinear form", "known_error": "On oxides and halides in our tests, it missed measured formation enthalpies by 0.07 eV per atom and volumes by 1% on average. Its competing phases and elements may have used any of our builds. Put on one zero, their energies agreed within 0.13 meV per atom in nine of ten, but about one magnetic run in fifty ended in another state."}, "notes": ["A learned potential took the relaxation's first steps, and DFT finished it. No distortion of lower symmetry was looked for, except any that an order of spins or orbitals brings, so the crystal may be unstable against one.", "The values with spin–orbit coupling rest on a further run, with no atom moved and the spins started along c. All the others leave it out. In our tests on four compounds of Pb, formation energies lay 0.12 eV per atom below measured enthalpies on average without the coupling, and 0.03 below with it.", "The hull is built from a list of measured and predicted phases of these elements, in the same method. Most of those were relaxed by a learned potential and then loosely by DFT, which in a few left the potential's cell as it was.", "In our tests the cohesive energies of 22 transition metals missed by 0.4 eV per atom on average, and a compound carries its elements' errors in proportion.", "Without spin–orbit coupling, which lowers free atoms of Tl, Pb, Bi and Po, the cohesive energy is too high.", "The states at the Fermi level are averaged over about 0.1 eV.", "A label such as O1 counts that element's sites, in the structure's order.", "The formation energy is relative to fcc Sr (ferromagnetic in r²SCAN, unlike the real metal; the moments lower that metal by about 8 meV per Sr atom), rhombohedral Bi, fcc Ir and O₂ molecules.", "Our list of phases has no other structure of this formula, so none was compared.", "Without a U, r²SCAN can turn an insulating oxide or halide with moments into a metal.", "The magnetic orders were compared without spin–orbit coupling, which is strong on Ir, and can change which is lowest.", "r²SCAN can give a metal moments that are too large, or that the real one lacks, and can choose the wrong order."], "values": {"formation_energy_eV_per_atom": -1.903, "energy_above_hull_meV_per_atom": 42, "cohesive_energy_eV_per_atom": 4.91, "band_gap_eV": 0.0, "states_at_fermi_level_per_eV_per_atom": 0.26, "unenhanced_sommerfeld_coefficient_mJ_per_K2_per_mol_of_atoms": 0.61, "density_g_per_cm3": 7.82, "volume_Å3_per_atom": 14.29, "magnetic_order": "antiferromagnetic", "kind_of_order_is_decided_in_this_method": true, "net_moment_μB_per_formula_unit": 0.0, "formation_energy_with_spin_orbit_eV_per_atom": -1.875, "band_gap_with_spin_orbit_eV": 0.0, "states_at_fermi_level_with_spin_orbit_per_eV_per_atom": 0.18, "dimensions_of_bonding": 3, "is_polar": false, "nearest_neighbours_Å": {"Ir–O": 1.95, "Bi–O": 2.3, "Sr–O": 2.51}, "neighbours": {"Sr": "8 O at 2.51 to 2.95 Å [1 more O at 3.40 Å]", "Bi": "6 O (2 at 2.30 and 4 at 2.32 Å) [BiO₆ octahedron, angles 87 to 93°]", "Ir": "6 O (2 at 1.95, 2 at 1.99 and 2 at 2.01 Å) [IrO₆ octahedron]", "O1": "1 Ir at 1.95 Å, 1 Bi at 2.32 Å and 2 Sr at 2.51 and 2.60 Å", "O2": "1 Ir at 1.99 Å, 1 Bi at 2.30 Å and 3 Sr (1 at 2.52, 1 at 2.74 and 1 at 2.95 Å)", "O3": "1 Ir at 2.01 Å, 1 Bi at 2.32 Å and 3 Sr (1 at 2.51, 1 at 2.71 and 1 at 2.94 Å)"}, "shortest_distances_of_other_pairs_Å": {"Sr–Ir": 3.39, "Sr–Bi": 3.4}, "lowest_mixture_of_other_formulas": [{"formula": "SrBi2O4", "space_group": "C2/m", "share_of_atoms": 0.35, "formation_energy_eV_per_atom": -1.855, "structure_is_from": "the Materials Project"}, {"formula": "Sr2Ir2O7", "space_group": "Imma", "share_of_atoms": 0.275, "formation_energy_eV_per_atom": -1.775, "structure_is_by_analogy": true}, {"formula": "Sr5Ir3O12", "space_group": "P-62m", "share_of_atoms": 0.25, "formation_energy_eV_per_atom": -2.079, "structure_is_by_analogy": true}, {"formula": "Sr3IrO6", "space_group": "P1", "share_of_atoms": 0.125, "formation_energy_eV_per_atom": -2.306, "structure_is_by_analogy": true}], "energy_above_that_mixture_meV_per_atom": 42}, "structure": {"cell": {"a": 5.813, "b": 5.984, "c": 10.007, "beta": 124.82}, "sites": [["Sr", "4e", 0.2664, 0.049, 0.7507], ["Bi", "2a", 0, 0, 0], ["Ir", "2d", 0.5, 0, 0.5], ["O", "4e", 0.1802, 0.0317, 0.2744], ["O", "4e", 0.2718, 0.6913, 0.0459], ["O", "4e", 0.3683, 0.2262, 0.0547]], "relaxed_in": "r²SCAN", "before_relaxation": {"source": "a calculated one from the Alexandria database", "space_group": "P2_1/c", "cell": {"a": 5.851, "b": 6.025, "c": 10.148, "beta": 124.58}, "sites": [["Sr", "4e", 0.2633, 0.0502, 0.7501], ["Bi", "2a", 0, 0, 0], ["Ir", "2d", 0.5, 0, 0.5], ["O", "4e", 0.1771, 0.0345, 0.2712], ["O", "4e", 0.2695, 0.6864, 0.0465], ["O", "4e", 0.3735, 0.2245, 0.0535]]}}, "notes_on_the_results": {"notes": ["Through its 8 O, Sr shares faces with 1 Bi and 1 Ir, edges with 4 Sr, 2 Bi and 2 Ir, and corners with 6 Sr, 1 Bi and 1 Ir. Through its 6 O, Bi shares faces with 2 Sr, edges with 4 Sr, and corners with 2 Sr and 6 Ir. Through its 6 O, Ir shares faces with 2 Sr, edges with 4 Sr, and corners with 2 Sr and 6 Bi.", "It has no gap, as the valence and conduction bands overlap, by at least 0.30 eV.", "With spin–orbit coupling it has no gap, as the valence and conduction bands overlap by at least 0.20 eV. Without it there is none, as they overlap by at least 0.30 eV. The two overlaps come from different k-points, so a change in them needn't all be the coupling's.", "With the coupling, single spins ended up to 40° from their starting order and axis, so its changes include that.", "With spin–orbit coupling, Ir's spin density can point many ways within each atom, and r²SCAN has no unique form for that. The run with it takes the locally collinear form, which follows the spin's direction at each point. The gap and Ir's spin can depend strongly on that choice, and on the code. The projected form, which is the DFT code's default and takes only the spin along one axis, tends to give narrower gaps, and the multicollinear form wider ones. None is known to be the most accurate. We haven't tested this form's energies or densities of states against another code."]}, "run_times": {"relaxation_and_ground_state": ["The learned potential PET-MAD, first guess at the structure, which DFT may not use (20 atoms): 12 s on 4 vCPUs (AMD EPYC).", "r²SCAN single point, 2 runs (20 atoms): 16 s (96 k-points, light settings) and 27 s (36 k-points, spin-polarised) on 4 vCPUs (AMD EPYC).", "r²SCAN single point, 14 runs (spin-polarised): from 14 s (20 atoms, 96 k-points, light settings) to 74 s (80 atoms, 32 k-points, light settings) on 16 vCPUs (AMD EPYC), summing to 7.1 min.", "r²SCAN relaxation, 2 runs (20 atoms, spin-polarised): 41 s (150 k-points, 6 steps) and 59 s (140 k-points, 7 steps) on 16 vCPUs (AMD EPYC).", "r²SCAN single point with band energies, 3 runs (20 atoms, 300 k-points, spin-polarised): from 62 s (bands at 51 k-points) to 87 s (bands at 433 k-points) on 16 vCPUs (AMD EPYC), summing to 3.6 min.", "r²SCAN single point with band energies (20 atoms, 64 k-points, bands at 20 k-points, with the density of states on a finer mesh, spin-polarised): 4.1 min on 16 vCPUs (Intel Xeon).", "r²SCAN+SOC single point with band energies (20 atoms, 64 k-points, bands at 20 k-points, with a search for the band edges over many further k-points, with the density of states on a finer mesh): 6.1 min on 16 vCPUs (Intel Xeon).", "Together these used 6.1 vCPU-hours."]}}